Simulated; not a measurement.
{"formula": "BaBiO2I", "space_group": "Cmcm", "property": "elastic stiffness", "method": {"name": "r²SCAN, from the stresses under strains of about 1% with the atoms relaxed, at 0 K", "program": "dft", "known_error": "In our tests of r²SCAN on semiconductors and insulators without moments, the bulk modulus was typically 6% from the measured one (167 crystals), and the shear modulus 4%, mostly too high (57)."}, "notes": ["The constants are the independent ones, in Voigt's notation, with x along a and y in the plane of a and b.", "The first three moduli are a polycrystal's, as Hill's means of Reuss's and Voigt's bounds, and they give the sound speeds and the Debye temperature. The hydrostatic bulk modulus is a single crystal's, in the limit of zero pressure. The minimum conductivity is Cahill's estimate of what vibrations alone would carry in the same solid fully disordered, at high temperature, and isn't the crystal's.", "An elastically stable crystal can still have unstable vibrations.", "The values leave out spin–orbit coupling.", "The remaining notes are on the crystal's structure and ground state.", "With spin–orbit coupling a gap in r²SCAN is usually too narrow, so it needn't be nearer the real one than the gap without."], "structure": {"cell": {"a": 6.11, "b": 14.274, "c": 5.864}, "sites": [["Ba", "4c", 0, 0.1009, 0.25], ["Bi", "4c", 0, 0.432, 0.25], ["O", "8e", 0.2785, 0, 0], ["I", "4c", 0, 0.7527, 0.25]], "relaxed_in": "r²SCAN", "starting_structure": "a measured one from the Crystallography Open Database"}, "values": {"bulk_modulus_GPa": 37.1, "shear_modulus_GPa": 19.5, "young_modulus_GPa": 49.8, "poisson_ratio": 0.28, "elastically_stable": true, "elastic_constants_GPa": {"C11": 87.1, "C12": 21.3, "C13": 23.5, "C22": 37.3, "C23": 23.6, "C33": 109, "C44": 20.8, "C55": 16.7, "C66": 13.4}, "density_g_per_cm3": 6.56, "hydrostatic_bulk_modulus_GPa": 33.0, "bulk_modulus_bounds_GPa": [33.0, 41.2], "shear_modulus_bounds_GPa": [17.9, 21.2], "universal_anisotropy_index": 1.2, "bulk_over_shear_modulus": 1.9, "young_moduli_along_x_y_z_GPa": [73.9, 29.0, 92.9], "linear_compressibilities_along_x_y_z_per_TPa": [5.28, 21.7, 3.34], "longitudinal_sound_speed_km_per_s": 3.1, "transverse_sound_speed_km_per_s": 1.73, "mean_sound_speed_km_per_s": 1.92, "debye_temperature_K": 194, "minimum_lattice_thermal_conductivity_W_per_m_K": 0.42}, "ground_state": {"method": "r²SCAN", "program": "dft", "energy_above_hull_meV_per_atom": 0, "magnetic_order": "none"}, "notes_on_the_results": {"notes": ["The remaining notes are on the crystal's structure and ground state.", "Without spin–orbit coupling, a wide gap in r²SCAN of an oxide of Bi is typically within about 10% of the measured edge of absorption."]}, "run_times": {"this_property": ["r²SCAN relaxation in a fixed cell for the elastic constants, 6 runs (10 atoms, 80 k-points, 5 steps): 11 to 17 s each on 16 vCPUs (AMD EPYC), summing to 81 s.", "r²SCAN relaxation in a fixed cell for the elastic constants (10 atoms, 80 k-points, 2 steps): 14 s on 4 vCPUs (AMD EPYC).", "Together these used 23 vCPU-minutes."]}}